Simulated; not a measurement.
{"step": "N2H4* → 2 NH2*", "covered_by": "dmbd*, 2 in the cell, or 1.2 a nm²", "abbreviations": {"dmbd": "2,3-dimethylbutadiene, C6H10"}, "face": "Ru(10-15)", "about": "Part of a network of reactions for the thermal atomic layer deposition of Ru on itself. The slab was cut from the crystal at rev-vdW-DF2's lattice (a = 2.711, c = 4.276 Å), and is 7.2 Å thick, with its lowest 50% of atoms held. It has narrow (0001) terraces, between steps of both close-packed sorts. In rev-vdW-DF2's tests of this slab with Cl, CO and an adatom, a finer k-mesh than the energies' moved an energy of adsorption by up to 0.01 eV (0.6%), a wider cell (where the site was the same) by 0.01 eV (0.6%), and more held layers by 0.13 eV (7.0%), where the percentages are of those energies' mean size.", "method": "Plane-wave PAW DFT in our DFT code. rev-vdW-DF2 made the structures and vibrations, from starts that learned potentials proposed, and r²SCAN+rVV10, optB88-vdW and RPBE are single points on those structures. optB88-vdW is close kin to rev-vdW-DF2, so their agreement shows little. RPBE has no dispersion, so it binds large fragments too weakly, to the slab and to each other. A star marks what is adsorbed. Energies are electronic, with no zero-point energy unless they say so. PET-MAD ran with D3 dispersion. The slab is Ru100, with its lowest 50 atoms held, in a cell of 1.69 nm² by 25 Å, with a dipole correction. Its k-mesh is 2×2 shifted for structures and 2×2 shifted for energies, which are extrapolated from a Gaussian smearing of 0.2 eV. Each energy had a search for lower electronic states. rev-vdW-DF2's also tested for a magnet, and the other methods have spin only where it found one. In a bond or a structure the slab's atoms are marked (s) and the layer's (l), and z is from the slab's highest atom under the layer alone. Atoms count as bonded within 1.22 times the sum of their covalent radii plus 0.1 Å, and hollows of different stacking aren't told apart. Wavenumbers are with the slab held still, so by the reduced mass the stretch of a bond to one of its atoms is too low, by up to about half where that atom is much the lighter. The layer is held still too, so the stretch of a heavy atom's bond to one of its light atoms can be several times too low. The layer's copies are spectators, and whatever the equation names is added to them. Every structure has that same count, which stay whole on the slab but are arranged anew, and its energy is taken against the layer alone, as its own search arranged it, which needn't be the lowest way. What is added can squeeze the spectators into the rest of a small cell, which can cost more than on a wide face at this coverage. Only a metal atom that is added, bare or in a complex, may bond to spectators, and not if one of its ligands is their like. Any other bond to one counts as another species, and so as another step. Whether such a layer would form, or last at a process's temperature, isn't tested here. Each reactant and product is at its lowest found, in a cell of its own with the whole layer.", "the_layer_alone_in_rev-vdW-DF2": {"copies_by_their_bonds": {"C to 1 Ru (×3); C to 2 Ru": 1, "C to 1 Ru (×2); C to 2 Ru (×2)": 1}}, "search": "The learned potential PET-MAD began 18 scans and 40 guesses with the bonds half made, tried tops in 112 further arrangements of the spectators, and refined the lowest. DFT tried 2 of its lowest paths, and a lower one may exist. Moves between sites, of the spectators too, are taken to be faster than the step.", "known_errors": ["Against 15 barriers of small molecules on Ru, Rh, Ir and NiAl, derived from measurements (three are those of functionals that match molecular beams, one of them RPBE), the mean absolute error was 0.41 eV (46% of the mean size) in rev-vdW-DF2, 0.50 (55%) in r²SCAN+rVV10, 0.35 (39%) in optB88-vdW and 0.16 (18%) in RPBE. On average rev-vdW-DF2 put the 7 from the gas 0.56 eV (77%) too low, the 5 splittings on the surface 0.29 eV (31%) too low and the 3 recombinations 0.28 eV (22%) too high. In rev-vdW-DF2, 29 differences between them of over 0.2 eV (0.87 on average) were 58% off, and 86% had the right sign. So rev-vdW-DF2 missed our pass mark (0.2 eV and 25%, with differences under 50% off and 85% right in sign). RPBE met it. Trends between faces are barely tested. No measured case had a halogen, a precursor or a large ligand, or was on Mo or a silicide.", "That check is of clean faces. Among spectators only two values were checked, water's binding among O on Ru and CO's barrier to burning among O on Rh (with 0.44 of a layer, against the measured 0.5), and the mean absolute error was 0.18 eV (20% of the mean size) in rev-vdW-DF2, 0.33 (37%) in r²SCAN+rVV10, 0.18 (21%) in optB88-vdW and 0.27 (30%) in RPBE. These are too few for a pass.", "A lower arrangement may exist. A fragment that is no step's reactant has seldom had such a start.", "Of 161 random states and tops on covered faces, a search twice as long from another seed found one lower by over 0.1 eV for 29 (18%), by 1.12 eV at most, and only a higher one for 25. It found one for 1 of the 2 that had none.", "In 14 random cases with no spin in the narrower cells, VASP's r²SCAN+rVV10 gave the saddles' heights over their two ends within 0.008 eV of this program's on average (1.0% of their mean size), and 0.04 eV at worst."], "outcome": "The top is a saddle that was converged on DFT's forces, with a negative curvature along its mode. DFT relaxations from its two sides gave the structures before and after it. Those could stop at 0.05 eV/Å, so either may be a shelf and no true minimum.", "top_above_the_reactants_eV": {"covered": {"rev-vdW-DF2": 0.44, "r²SCAN+rVV10": 0.55, "optB88-vdW": 0.38, "RPBE": 0.44, "range": "0.17 eV, 38% of their mean size (0.17 eV without RPBE)"}, "clean": {"rev-vdW-DF2": 0.3, "r²SCAN+rVV10": 0.39, "optB88-vdW": 0.26, "RPBE": 0.27}}, "top_above_the_free_molecule_eV": {"covered": {"rev-vdW-DF2": -1.44, "r²SCAN+rVV10": -1.51, "optB88-vdW": -1.46, "RPBE": -0.54, "range": "0.97 eV, 78% of their mean size (0.07 eV without RPBE)", "signs": "agree"}, "clean": {"rev-vdW-DF2": -1.74, "r²SCAN+rVV10": -1.85, "optB88-vdW": -1.74, "RPBE": -0.92}}, "top_above_the_products_eV": {"covered": {"rev-vdW-DF2": 2.99, "r²SCAN+rVV10": 3.24, "optB88-vdW": 2.97, "RPBE": 3.06, "range": "0.27 eV, 9% of their mean size (0.27 eV without RPBE)"}, "clean": {"rev-vdW-DF2": 2.72, "r²SCAN+rVV10": 2.93, "optB88-vdW": 2.72, "RPBE": 2.76}}, "reaction_energy_eV": {"covered": {"rev-vdW-DF2": -2.55, "r²SCAN+rVV10": -2.69, "optB88-vdW": -2.59, "RPBE": -2.62, "range": "0.14 eV, 5% of their mean size (0.14 eV without RPBE)", "signs": "agree"}, "clean": {"rev-vdW-DF2": -2.42, "r²SCAN+rVV10": -2.54, "optB88-vdW": -2.46, "RPBE": -2.49}}, "rise_of_the_top_from_the_clean_face_eV": {"rev-vdW-DF2": 0.31, "r²SCAN+rVV10": 0.34, "optB88-vdW": 0.28, "RPBE": 0.37, "range": "0.09 eV, 28% of their mean size (0.06 eV without RPBE)", "signs": "agree"}, "rates": {"about": "By transition-state theory, at kT/h over the highest in free energy of the top and the two sides, with no tunnelling, diffusion or count of equivalent paths. Where two fragments meet, a constant is per site, and is to be multiplied by both coverages. The adsorbate's atoms vibrate harmonically on a rigid slab, with imaginary modes and those under 50 cm⁻¹ raised to that, which understates the entropy of what is loosely bound. They leave out the layer's own vibrations and the entropy of its arrangements.", "°C": [200, 300, 400], "forward": {"rev-vdW-DF2_zero_point_change_to_the_top_eV": -0.11, "rev-vdW-DF2_prefactor_over_the_top_at_300_°C_per_s": "1.7e+13", "log10_rate_constant_per_s": {"rev-vdW-DF2": [9.7, 10.4, 10.9], "r²SCAN+rVV10": [8.4, 9.4, 10.0], "optB88-vdW": [10.3, 10.9, 11.3], "RPBE": [9.7, 10.4, 10.9], "range": [1.9, 1.5, 1.3], "range_without_RPBE": [1.9, 1.5, 1.3]}}, "backward": {"rev-vdW-DF2_zero_point_change_to_the_top_eV": -0.02, "rev-vdW-DF2_prefactor_over_the_top_at_300_°C_per_s": "9.5e+12", "log10_rate_constant_per_s": {"rev-vdW-DF2": [-18.7, -13.2, -9.3], "r²SCAN+rVV10": [-21.4, -15.4, -11.2], "optB88-vdW": [-18.5, -13.0, -9.1], "RPBE": [-19.4, -13.7, -9.8], "range": [2.9, 2.4, 2.1], "range_without_RPBE": [2.9, 2.4, 2.1]}}, "from_the_gas": {"about": "Of an ideal gas that is trapped at every collision, and then either leaves or takes this step, on 15 sites a nm². It assumes a free way to where the path begins, which may be a ready hole in the layer, so the real chance may be orders of magnitude lower.", "collisions_per_site_and_s_at_10_Pa": [14000.0, 13000.0, 12000.0], "log10_chance_per_collision_if_the_way_in_is_free": {"rev-vdW-DF2": [0.0, 0.0, 0.0], "r²SCAN+rVV10": [0.0, 0.0, 0.0], "optB88-vdW": [0.0, 0.0, 0.0], "RPBE": [0.0, 0.0, -0.1], "range": [0.0, 0.0, 0.1], "range_without_RPBE": [0.0, 0.0, 0.0]}}}, "in_rev-vdW-DF2": {"apart": {"N2H4*": "N to 1 Ru (×2)", "NH2*": "N to 2 Ru"}, "along_the_path": {"before": {"eV_against_the_top_on_the_structures_mesh": -0.37, "parting_N1–N4_Å": 1.46, "bonded": "N to 1 Ru (×2)"}, "top": {"eV_against_the_top_on_the_structures_mesh": 0.0, "parting_N1–N4_Å": 1.84, "bonded": "N to 1 Ru (×2)"}, "after": {"eV_against_the_top_on_the_structures_mesh": -2.39, "parting_N1–N4_Å": 3.04, "bonded": "N to 2 Ru (×2)"}}, "at_the_top": {"bonds_to_the_slab_Å": {"N1–Ru(s)": [2.05], "N4–Ru(s)": [2.05]}, "own_bonds_Å": {"N1–H2": 1.03, "N1–H3": 1.03, "N4–H5": 1.03, "N4–H6": 1.03}, "bader_charge_e": -0.09, "bader_charges_e": {"N1": -0.79, "H2": 0.39, "H3": 0.36, "N4": -0.8, "H5": 0.39, "H6": 0.37}, "work_function_eV": {"the_layer_alone": 4.11, "with_it": 3.66}, "wavenumbers_cm-1": "488i 76 85 165 386 419 510 528 801 843 886 904 1414 1441 3275 3278 3396 3409", "to_the_nearest_spectators_Å": ["H3–H(l) 2.40", "H2–H(l) 2.41"], "structure_Å": "N1 0.00 0.00 1.57; H2 -0.82 -0.62 1.49; H3 0.43 -0.09 2.50; N4 -0.81 1.65 1.60; H5 -1.81 1.40 1.60; H6 -0.53 2.04 2.51; Ru(s) 1.11 0.09 -0.15; Ru(s) -0.11 2.43 -0.16; H(l) 2.12 -1.79 2.48; H(l) -3.02 -1.22 2.27"}}, "notes": ["Some of the clean face's values are from a cell of another width."], "doubts": ["The barrier to getting through the layer from the gas has no estimate here, and may be what limits this step."], "run_times": ["a search for a fragment's layers with the learned potential PET-MAD (180 atoms): 2,942 s on 16 vCPUs (AMD EPYC).", "anneals by molecular dynamics, and relaxations with a learned potential, and not DFT (132 atoms): 115 s on one shared H100.", "relaxations with a learned potential, and not DFT (132 atoms): 2 s on one shared H100.", "rev-vdW-DF2 relaxation of a slab in our DFT code, 4 runs (132 atoms): 190 to 670 s each on 16 vCPUs (AMD EPYC, Intel Xeon).", "rev-vdW-DF2 single point on a slab in our DFT code, with a search for lower electronic states, 3 runs (132 to 138 atoms): 56 to 879 s each on 16 vCPUs (AMD EPYC, Intel Xeon).", "a search for a fragment's poses with the learned potential PET-MAD (106 atoms): 258 s on 16 vCPUs (AMD EPYC).", "a search for a step's saddles with the learned potential PET-MAD, 2 runs (106 to 138 atoms): 1,205 to 3,653 s each on 16 vCPUs (AMD EPYC, Intel Xeon).", "a search for a fragment's poses among spectators with the learned potential PET-MAD (138 atoms): 634 s on 16 vCPUs (Intel Xeon).", "rev-vdW-DF2 search for a saddle and its ends in our DFT code, with the learned potential PET-MAD choosing the steps (138 atoms): 4,105 s on 16 vCPUs (AMD EPYC).", "r²SCAN+rVV10 single point on a slab in our DFT code, with a search for lower electronic states, 2 runs (132 to 138 atoms): 345 to 422 s each on 16 vCPUs (AMD EPYC, Intel Xeon).", "optB88-vdW single point on a slab in our DFT code, with a search for lower electronic states, 2 runs (132 to 138 atoms): 97 to 170 s each on 16 vCPUs (AMD EPYC, Intel Xeon).", "RPBE single point on a slab in our DFT code, with a search for lower electronic states, 2 runs (132 to 138 atoms): 42 to 88 s each on 16 vCPUs (AMD EPYC, Intel Xeon).", "rev-vdW-DF2 force constants of an adsorbate by finite differences in our DFT code (138 atoms): 1,943 s on 16 vCPUs (Intel Xeon)."]}